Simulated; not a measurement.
{"formula": "LaMgCu2Si2", "space_group": "P-3m1", "property": "orbital make-up of the electronic states", "method": {"name": "r²SCAN, with Löwdin's projections of the states", "program": "our DFT code", "known_error": "In our tests on 61 crystals, our DFT code and VASP agreed within 0.05 eV on a centre and 1 point on a share nine times in ten, but another choice of orbitals often changes a share by 10 to 60% of itself, and typically moves a centre by 0.1 eV, or by 0.3 for an early metal's d and 0.7 for a metal's p."}, "notes": ["Our DFT code projects the states on free atoms' orbitals, made orthogonal by Löwdin's method, and our own script averages over energy, so counts and shares are approximate.", "A shell's centre is the mean energy of the middle 80% of its filled states, over all its element's atoms, and its marks are the means around their 10% and 90% points. Its count includes its share of the bonds, so a formally empty shell has one too.", "Energies are from the Fermi level, and states are counted down to −12 eV, or −17 for La 5d and Si 3p. A shell may have gaps between its marks, so its centre is a mean and needn't be a level. Weight in a distant band can pull a mark far out, and the centre too.", "Densities of states are of both spins, and are converged to about 5%, except beside narrow peaks and in dips. Those at the Fermi level are averaged over about 0.1 eV, so beside a steep edge they take in its tail.", "The rest of the states lies in shells that aren't named, such as most elements' outer s, or in no orbital, as between the atoms. Most metals' empty p shells aren't projected on, so their neighbours' counts and shares take in part of that weight.", "The d shell of La is wide enough to take in part of the neighbours' states, so its weight in the filled states and at the Fermi level can be too high.", "The f shell of La is empty in the free atom, so its count is mixed in from other states, and its weight in the filled states and at the Fermi level depends much on the projection."], "structure": {"cell": {"a": 4.146, "c": 7.156}, "sites": [["La", "1a", 0, 0, 0], ["Mg", "1b", 0, 0, 0.5], ["Cu", "2d", "1/3", "2/3", 0.3284], ["Si", "2d", "1/3", "2/3", 0.7162]], "relaxed_in": "r²SCAN", "starting_structure": "a calculated one from the Alexandria database"}, "values": {"filled_shells": {"La 5d": {"electrons_per_atom": 2.4, "centre_eV": -2.26, "lower_mark_eV": -7.1, "upper_mark_eV": -0.3}, "La 4f": {"electrons_per_atom": 0.2, "centre_eV": -1.62, "lower_mark_eV": -4.9, "upper_mark_eV": -0.2}, "Cu 3d": {"electrons_per_atom": 9.7, "centre_eV": -3.53, "lower_mark_eV": -4.4, "upper_mark_eV": -2.5}, "Si 3p": {"electrons_per_atom": 3.5, "centre_eV": -2.79, "lower_mark_eV": -5.7, "upper_mark_eV": -0.6}}, "states_at_the_fermi_level_per_eV_per_atom": 0.37, "mean_states_per_eV_per_atom_in_ranges_from_the_fermi_level": {"−1.5 to 0 eV": 0.48, "−0.3 to 0 eV": 0.39, "0 to 0.3 eV": 0.31, "0 to 1.5 eV": 0.26}, "shares_at_the_fermi_level_percent": {"Si 3p": 45, "La 5d": 28, "Cu 3d": 11, "La 4f": 4, "the rest": 11}, "states_at_the_fermi_level_per_eV_per_atom_of_its_element": {"La 5d": 0.62, "La 4f": 0.098, "Cu 3d": 0.12, "Si 3p": 0.5}}, "ground_state": {"method": "r²SCAN", "program": "our DFT code", "energy_above_hull_meV_per_atom": 43, "magnetic_order": "none"}, "notes_on_the_results": {"notes": ["Within 1.5 eV of the Fermi level the density of states, per eV and atom and averaged over about 0.1 eV, is highest (0.60) at −1.20 eV. Within 1.5 eV of the Fermi level it is lowest (0.13) at +0.55 eV."]}, "run_times": {"this_property": ["Our DFT code, r²SCAN single point with density of states (6 atoms, 500 k-points, 2,916-point k-mesh for the density of states): 36 s on 4 vCPUs (AMD EPYC)."]}}